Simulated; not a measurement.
{"formula": "Sr3In2Sn4", "space_group": "C2/m", "property": "plasma frequency and Fermi velocity", "method": {"name": "r²SCAN", "program": "The DFT code and BoltzTraP2 26.3.1", "known_error": "In our tests on 28 metals, its plasma frequencies missed the measured ones by 13% in the median and were mostly too high, most of all in the magnets Fe and FeSn, at 1.7 and 2.6 times the measured."}, "notes": ["BoltzTraP2 interpolated the bands from 1566 irreducible k-points. The sums over the Fermi surface are at 300 K, without spin–orbit coupling. The plasma frequency is Drude's, unscreened. All electrons are taken to have one mean free path λ, which isn't calculated. Correlations that make electrons heavier are left out."], "values": {"plasma_frequency_eV": 2.81, "rms_fermi_velocity_1e5_m_per_s": 5.11, "resistivity_times_mean_free_path_1e-16_ohm_m2": 32.8, "lowest_plasma_frequency_eV": 1.96, "highest_plasma_frequency_eV": 3.66, "resistivity_times_mean_free_path_along_best_axis_1e-16_ohm_m2": 18.9, "resistivity_times_mean_free_path_along_worst_axis_1e-16_ohm_m2": 67.1}, "structure": {"cell": {"a": 17.736, "b": 4.63, "c": 7.726, "beta": 111.22}, "sites": [["Sr", "2a", 0, 0, 0], ["Sr", "4i", 0.1415, 0, 0.5895], ["In", "4i", 0.3338, 0, 0.0399], ["Sn", "4i", 0.2044, 0, 0.2096], ["Sn", "4i", 0.4993, 0, 0.6803]], "relaxed_in": "r²SCAN", "starting_structure": "a calculated one from the Alexandria database"}, "ground_state": {"method": "r²SCAN", "program": "dft", "energy_above_hull_meV_per_atom": 62, "magnetic_order": "none"}, "notes_on_the_results": {"notes": ["The plasma frequency is 3.66 eV along b, 2.55 at 9° from a and 1.96 at 9° from the normal to the ab plane, with a root mean square of 2.81. On their own k-mesh, these sums have 0.38 states per eV and atom at the Fermi level.", "The resistivity times λ is 18.9 × 10⁻¹⁶ Ω m² along b, 42.3 at 6° from a and 67.1 at 6° from the normal to the ab plane, with a harmonic mean of 32.8.", "The remaining notes are on the crystal's structure and ground state.", "Another structure of this formula, one from Alexandria in space group C2/m too but with its atoms arranged differently, lies 26 meV per atom below the crystal."]}, "run_times": {"this_property": ["r²SCAN single point with band energies, 7 runs (9 atoms, 160 k-points): from 15 s (bands at 72 k-points) to 56 s (bands at 320 k-points) on 16 vCPUs, summing to 3.7 min.", "BoltzTraP2, band interpolation and Boltzmann transport, 4 runs (9 atoms, 5 bands): from 2 s (72 irreducible k-points) to 11 s (1,566 irreducible k-points) on 4 vCPUs, summing to 20 s.", "Together these used 61 vCPU-minutes."]}}